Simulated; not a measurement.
{"formula": "Fe3O4", "space_group": "Imma", "property": "lattice thermal conductivity", "of": {"temperature_K": 300}, "method": {"name": "harmonic phonons by finite displacements in r²SCAN+U", "program": "Our DFT code for the forces and phonopy 4.13 for the interpolation, with our own scripts for the force constants and sums", "known_error": "In our tests of r²SCAN, 11 of 136 crystals with a measured structure had an imaginary mode, and in 7 crystals whose lowest mode was at 20i to 73i cm⁻¹, VASP's lay within 9 cm⁻¹ of it."}, "notes": ["Wavevectors q are in the reciprocal axes of the conventional cell.", "The remaining notes are on the crystal's structure and ground state.", "In our tests on oxides, the gap in r²SCAN with a U missed measured ones by 0.5 eV on average, and was about as often too wide as too narrow.", "r²SCAN+U can choose the wrong magnetic order, or give one to a crystal that really has none.", "With a U, an order of the d orbitals can distort a crystal far more than it really does."], "caution": "Some of these results are doubtful; see the notes after them.", "values": {"conductivity_W_per_m_K": null}, "structure": {"cell": {"a": 5.914, "b": 5.979, "c": 8.506}, "sites": [["Fe", "4a", 0, 0, 0], ["Fe", "4c", 0.25, 0.25, 0.25], ["Fe", "4e", 0, 0.25, 0.6309], ["O", "8h", 0, 0.0041, 0.2382], ["O", "8i", 0.2358, 0.25, 0.9982]], "relaxed_in": "r²SCAN+U (U = 2.5 eV on Fe)", "starting_structure": "a measured one from the Crystallography Open Database"}, "measured": ["The measured thermal conductivity of the lattice is about 6 W/(m K), at 300 K, on a single crystal (quoted by Park et al., Nanoscale Research Letters, 2014).", "Defects scatter too, so a real sample's value tends to lie below a perfect crystal's."], "ground_state": {"method": "r²SCAN+U", "program": "our DFT code", "energy_above_hull_meV_per_atom": 0, "magnetic_order": "ferrimagnetic"}, "notes_on_the_results": {"notes": ["No conductivity was calculated, since the Boltzmann equation needs every phonon to be real.", "There are imaginary modes at 5 of the 5 wavevectors that were calculated. The lowest calculated mode is 1025i cm⁻¹ at the zone-boundary point q = (0, 0, 1). It has 65% of its kinetic energy on O and 35% on Fe. O moves furthest. So the crystal, as calculated, would distort at 0 K.", "With a Hubbard U, so large an imaginary mode probably means that the electrons' calculated state is itself unstable, or nearly so, to an order of charges or orbitals that its cell or symmetry leaves out. It then doesn't show that the real crystal distorts. So none of its frequencies counts as a value.", "Its d or f orbitals are ordered, and how its modes split depends on which of their states the search found.", "The remaining notes are on the crystal's structure and ground state.", "The crystal's relaxation began in space group Fd-3m with 14 atoms in the primitive cell, and didn't keep that symmetry."]}, "run_times": {"this_property": ["Our DFT code, r²SCAN+U single point, 65 runs (spin-polarised): from 13 s (14 atoms, 384 k-points) to 8.2 min (28 atoms, 192 k-points) on 16 vCPUs, summing to 4.4 h.", "Our DFT code, PBEsol+U single point, 5 runs (14 atoms, spin-polarised): from 8 s (48 k-points, light settings) to 29 s (384 k-points) on 4 vCPUs (Intel Xeon), summing to 72 s.", "Our DFT code, PBEsol+U search for the lowest filling of the orbitals, 2 runs (14 atoms, 16 k-points, spin-polarised, light settings): 7 to 45 s each on 4 vCPUs (Intel Xeon).", "Our DFT code, PBEsol+U relaxation, 2 runs (14 atoms, spin-polarised): 11 s (300 k-points, 2 steps) and 12 s (5×5×5 k-mesh, 8 steps) on 16 vCPUs (AMD EPYC).", "Our DFT code, PBEsol+U single point with band energies (14 atoms, 300 k-points, bands at 154 k-points, spin-polarised): 18 s on 16 vCPUs (AMD EPYC).", "Our DFT code, PBEsol+U single point with band energies (14 atoms, 300 k-points, bands at 16 k-points, spin-polarised): 25 s on 4 vCPUs (Intel Xeon).", "Our DFT code, PBEsol+U DFPT permittivity and Born charges with their ground state (14 atoms, 300 k-points, 1,200-point k-mesh for the field's response in a reduced basis, spin-polarised): 8.6 min on 16 vCPUs (AMD EPYC).", "phonopy, phonon spectrum and thermal properties from given force constants (14 atoms): 7 s on 4 vCPUs (AMD EPYC).", "phonopy, phonon density of states from given force constants (14 atoms): 4 s on 4 vCPUs (AMD EPYC).", "Together these used 73 vCPU-hours."]}}